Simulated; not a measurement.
{"material": "GaN with Be on 16.7% of the cation sites and Ge on 16.7% of the cation sites, stress-free", "series": ["GaN with 8 Be on cation sites and 8 X on cation sites, in a cell of 48 formula units, stress-free: the element X changes", "GaN with n Be on cation sites and n Ge on cation sites, in a cell of 48 formula units, stress-free: the number n changes", "GaN with 8 X on cation sites and 8 Ge on cation sites, in a cell of 48 formula units, stress-free: the element X changes"], "method": "Plane-wave PAW DFT in our DFT code, with static nuclei, in a neutral periodic cell of 48 formula units, Ga32Be8Ge8N48. Structures were searched with the learned potential PET-MAD, which also proposed the steps, and relaxed on r²SCAN+rVV10's forces at the k-point (¼, ¼, ¼). Values in r²SCAN, PBEsol and LDA are each relaxed again in that functional, on its own lattice, and HSE06's are single points on the r²SCAN+rVV10 structures. Energies, gaps and charges are taken on four k-points that include Γ, after a search for lower electronic states, which also tries spin in the main method, and in the others if the gap is narrow. A gap is between the last filled and the first empty level there, a defect's included. The smooth cutoff is centred at 570 eV, or 510 eV in HSE06. The cell's size and c/a are free, and it keeps its hexagonal or cubic shape. The cations are in one fixed quasi-random arrangement. Coordinations are Hoppe's effective ones, with their weighted bond lengths. The layered structure is the wurtzite's own cell, relaxed with each column's mean buckling held at zero, so it needn't be a minimum. Rock salt and zinc blende have a quasi-random arrangement of their own. Two cells' levels are lined up by the mean electrostatic potential at their N atoms. There is no vibrational, surface or interface energy.", "known_errors": ["The checks against measurements give mean differences, for r²SCAN+rVV10 unless another method is named. Our marks were set beforehand. A value's is in brackets, and changes between compositions or stresses have to be within 50% of their size, with 80% going the right way.", "The lattice constant a, against AlScN and GaScN films: 0.8% off on 13 values (mark 1%); the changes are 31% off; 9 of 9 go the right way. This met our marks.", "The ratio c/a, against AlScN, AlBN, GaScN and ZnMgO films: 0.9% off on 20 values (mark 1.5%); the changes are 33% off; 12 of 12 go the right way. This met our marks.", "The HSE06 gap, against AlScN, AlBN, AlYN and ZnMgO films: 12% off on 13 values (mark 10%); the changes are 39% off; 7 of 8 go the right way. This missed our marks.", "The dopant's share past which rock salt is lower than wurtzite, against where it first appears in films: 33% off on 4 values (mark 25%). This missed our marks. It's 49% against 35 to 40% in AlScN, 37% against 58% in ZnMgO, and 19% against 30% in AlCrN.", "Other dopants weren't checked, nor the effects of vacancies or strain.", "VASP's r²SCAN+rVV10 differs by 1% on 7 energies (of 339 meV per formula unit on average).", "In undoped crystals, on 33 energies (of 350 meV per formula unit on average), the differences from the RPA are 3% for r²SCAN+rVV10, 5% for r²SCAN, 9% for PBEsol, 6% for LDA and 4% for HSE06.", "A doped cell's stress-free phases are searched twice, the second time harder. So a lower form may remain.", "Another quasi-random arrangement of the dopants changed 36 energies between phases by 5% on average, and 27 meV per formula unit at most."], "doubts": ["Some of these results are doubtful; see the notes after them."], "energy_over_the_wurtzite_phase_meV_per_formula_unit": {"layered hexagonal (held flat)": {"r²SCAN+rVV10": 469.6, "r²SCAN": 470.1, "PBEsol": 444.7, "LDA": 461.9, "HSE06": 466.7, "methods_agree_on_the_sign": "yes"}, "rock salt": {"r²SCAN+rVV10": 871.5, "PBEsol": 820.2, "LDA": 837.9, "HSE06": 913.6, "methods_agree_on_the_sign": "yes among these, but there is no value in r²SCAN"}, "zinc blende": {"r²SCAN+rVV10": -12.3, "r²SCAN": -11.8, "PBEsol": -12.7, "LDA": -14.2, "HSE06": -7.7, "methods_agree_on_the_sign": "yes"}}, "lowest_of_these": {"r²SCAN+rVV10": "zinc blende", "r²SCAN": "zinc blende", "PBEsol": "zinc blende", "LDA": "zinc blende", "HSE06": "zinc blende"}, "changes": {"from": "GaN, stress-free", "the layered hexagonal (held flat) phase's energy over the wurtzite phase's, in meV per formula unit": {"r²SCAN+rVV10": -20.6, "r²SCAN": -25.3, "PBEsol": -23.4, "LDA": -25.1, "HSE06": -23.0, "methods_agree_on_the_sign": "yes"}, "the rock salt phase's energy over the wurtzite phase's, in meV per formula unit": {"r²SCAN+rVV10": -19.8, "PBEsol": -40.3, "LDA": -42.7, "HSE06": -41.5, "methods_agree_on_the_sign": "yes among these, but there is no value in r²SCAN"}, "the zinc blende phase's energy over the wurtzite phase's, in meV per formula unit": {"r²SCAN+rVV10": -26.0, "r²SCAN": -25.8, "PBEsol": -24.3, "LDA": -25.0, "HSE06": -26.6, "methods_agree_on_the_sign": "yes"}, "the wurtzite phase's gap, in eV": {"r²SCAN+rVV10": -0.22, "r²SCAN": -0.21, "PBEsol": -0.22, "LDA": -0.27, "HSE06": -0.22, "methods_agree_on_the_sign": "yes"}, "the wurtzite phase's last filled and first empty levels, in eV": {"HSE06": [0.46, 0.23]}}, "phases": {"wurtzite": {"search": "PET-MAD relaxed 51 starts, of which 51 kept this phase, and r²SCAN+rVV10 refined 2.", "r²SCAN+rVV10": {"a_A": 3.113, "c_A": 5.069, "c_over_a": 1.628, "mean_u": 0.3765, "least_and_most_buckling_of_a_column_A": [0.56, 0.78], "volume_per_cation_site_A3": 21.27, "by_element": {"Ga": {"coordination": 4.0, "bond_A": 1.935, "bader_charge_e": 1.66}, "Be": {"coordination": 3.8, "bond_A": 1.795, "bader_charge_e": 1.73}, "Ge": {"coordination": 4.0, "bond_A": 1.87, "bader_charge_e": 2.07}, "N": {"coordination": 3.9, "bond_A": 1.897, "bader_charge_e": -1.74}}}, "r²SCAN": {"a_A": 3.12, "c_A": 5.08}, "PBEsol": {"a_A": 3.117, "c_A": 5.079}, "LDA": {"a_A": 3.089, "c_A": 5.035}, "gap_eV": {"r²SCAN+rVV10": 2.15, "r²SCAN": 2.15, "PBEsol": 1.67, "LDA": 1.86, "HSE06": 3.04}}, "layered hexagonal (held flat)": {"r²SCAN+rVV10": {"a_A": 3.205, "c_A": 4.789, "c_over_a": 1.494, "mean_u": 0.5, "least_and_most_buckling_of_a_column_A": [0.0, 0.0], "volume_per_cation_site_A3": 21.3, "by_element": {"Ga": {"coordination": 3.4, "bond_A": 1.913, "bader_charge_e": 1.7}, "Be": {"coordination": 2.9, "bond_A": 1.724, "bader_charge_e": 1.74}, "Ge": {"coordination": 3.6, "bond_A": 1.87, "bader_charge_e": 2.09}, "N": {"coordination": 3.2, "bond_A": 1.862, "bader_charge_e": -1.77}}}, "r²SCAN": {"a_A": 3.203, "c_A": 4.846}, "PBEsol": {"a_A": 3.213, "c_A": 4.787}, "LDA": {"a_A": 3.187, "c_A": 4.735}, "gap_eV": {"r²SCAN+rVV10": 1.37, "r²SCAN": 1.35, "PBEsol": 0.91, "LDA": 1.12, "HSE06": 2.21}, "last_filled_and_first_empty_levels'_shifts_from_the_wurtzite_phase_eV": {"HSE06": [0.64, -0.19]}}, "rock salt": {"search": "PET-MAD relaxed 59 starts, of which 26 kept this phase, and r²SCAN+rVV10 refined 6.", "r²SCAN+rVV10": {"a_A": 4.19, "volume_per_cation_site_A3": 18.39, "by_element": {"Ga": {"coordination": 5.6, "bond_A": 2.086, "bader_charge_e": 1.76}, "Ge": {"coordination": 5.8, "bond_A": 2.02, "bader_charge_e": 2.13}, "Be": {"coordination": 3.0, "bond_A": 1.705, "bader_charge_e": 1.73}, "N": {"coordination": 4.6, "bond_A": 1.992, "bader_charge_e": -1.82}}}, "PBEsol": {"a_A": 4.207}, "LDA": {"a_A": 4.162}, "gap_eV": {"r²SCAN+rVV10": 1.5, "PBEsol": 1.1, "LDA": 1.01, "HSE06": 2.25}, "last_filled_and_first_empty_levels'_shifts_from_the_wurtzite_phase_eV": {"HSE06": [-0.23, -1.03]}}, "zinc blende": {"search": "PET-MAD relaxed 51 starts, of which 51 kept this phase, and r²SCAN+rVV10 refined 2.", "r²SCAN+rVV10": {"a_A": 4.397, "volume_per_cation_site_A3": 21.25, "by_element": {"Ga": {"coordination": 4.0, "bond_A": 1.936, "bader_charge_e": 1.65}, "Ge": {"coordination": 4.0, "bond_A": 1.87, "bader_charge_e": 2.06}, "Be": {"coordination": 3.9, "bond_A": 1.798, "bader_charge_e": 1.73}, "N": {"coordination": 3.9, "bond_A": 1.898, "bader_charge_e": -1.73}}}, "r²SCAN": {"a_A": 4.406}, "PBEsol": {"a_A": 4.404}, "LDA": {"a_A": 4.365}, "gap_eV": {"r²SCAN+rVV10": 2.45, "r²SCAN": 2.45, "PBEsol": 1.95, "LDA": 2.17, "HSE06": 3.33}, "last_filled_and_first_empty_levels'_shifts_from_the_wurtzite_phase_eV": {"HSE06": [-0.34, -0.05]}}}, "r²SCAN+rVV10_structure_of_the_wurtzite_phase": {"cell_A": [[9.339, 0.0, 0.0], [0.0, 10.783, 0.0], [0.0, 0.0, 10.138]], "fractional_positions": {"Ga": "0.9943 0.9917 0.9980; 0.1728 0.2433 0.0016; 0.0075 0.1699 0.2504; 0.0016 0.9981 0.5029; 0.1754 0.2430 0.5043; 0.0071 0.1651 0.7501; 0.1760 0.4139 0.7469; 0.9984 0.6681 0.2458; 0.1736 0.9235 0.2499; 0.0075 0.4985 0.4996; 0.0023 0.6679 0.7503; 0.1805 0.9243 0.7469; 0.3303 0.1647 0.2494; 0.4920 0.4131 0.2491; 0.4918 0.2424 0.5130; 0.3356 0.5006 0.9931; 0.5028 0.7615 0.9886; 0.4955 0.9253 0.2483; 0.4978 0.7602 0.5086; 0.4908 0.9252 0.7559; 0.8321 0.2440 0.9973; 0.6627 0.1630 0.2467; 0.6602 0.0003 0.5010; 0.8329 0.2458 0.5026; 0.6566 0.1678 0.7510; 0.8305 0.4165 0.7478; 0.6638 0.5028 0.9922; 0.8288 0.9197 0.2439; 0.6620 0.4986 0.5079; 0.8328 0.7539 0.5028; 0.6586 0.6652 0.7537; 0.8276 0.9157 0.7622", "Be": "0.1723 0.4115 0.2517; 0.3436 0.0025 0.9985; 0.3393 0.0049 0.5070; 0.3363 0.1664 0.7475; 0.4982 0.4115 0.7468; 0.3387 0.6657 0.7448; 0.6609 0.9938 0.0014; 0.8191 0.7582 0.0011", "Ge": "0.0031 0.5011 0.0011; 0.1735 0.7529 0.9900; 0.1688 0.7555 0.5053; 0.4955 0.2420 0.9887; 0.3319 0.6605 0.2472; 0.3322 0.4960 0.5078; 0.8365 0.4158 0.2501; 0.6678 0.6680 0.2491", "N": "0.0015 0.0001 0.1899; 0.1691 0.2635 0.1920; 0.0020 0.1666 0.4398; 0.1750 0.4173 0.4305; 0.9994 0.9950 0.6923; 0.1785 0.2459 0.6933; 0.0011 0.1631 0.9411; 0.1623 0.4184 0.9394; 0.0038 0.4947 0.1894; 0.1735 0.7470 0.1819; 0.0073 0.6707 0.4374; 0.1766 0.9144 0.4420; 0.0021 0.4991 0.6881; 0.1779 0.7455 0.6866; 0.0013 0.6683 0.9469; 0.1752 0.9151 0.9407; 0.3324 0.0017 0.1726; 0.4988 0.2516 0.1775; 0.3349 0.1541 0.4373; 0.4931 0.4180 0.4384; 0.3358 0.0148 0.6783; 0.4888 0.2576 0.6991; 0.3360 0.1585 0.9323; 0.4998 0.4103 0.9314; 0.3233 0.5000 0.1892; 0.4975 0.7420 0.1913; 0.3282 0.6634 0.4347; 0.4879 0.9218 0.4387; 0.3428 0.5066 0.6887; 0.4883 0.7482 0.6945; 0.3322 0.6683 0.9280; 0.4987 0.9299 0.9466; 0.6641 0.9998 0.1775; 0.8327 0.2556 0.1903; 0.6632 0.1701 0.4366; 0.8344 0.4194 0.4332; 0.6657 0.9998 0.6888; 0.8337 0.2485 0.6912; 0.6629 0.1603 0.9438; 0.8399 0.4198 0.9425; 0.6699 0.5008 0.1920; 0.8270 0.7463 0.1815; 0.6642 0.6667 0.4336; 0.8314 0.9175 0.4352; 0.6559 0.4939 0.6946; 0.8313 0.7469 0.6897; 0.6741 0.6717 0.9447; 0.8204 0.9090 0.9506"}}, "notes_on_the_results": {"doubts": ["In r²SCAN, the rock salt phase distorted past our own limit of 0.40 Å rms. It ended 0.82 Å rms from that lattice's sites."]}, "run_times": ["one phase's search with PET-MAD, and its r²SCAN+rVV10 relaxations in our DFT code, 6 runs (96 atoms): 96 to 1,302 s each on 8 vCPUs (AMD EPYC 9755, Intel Xeon, Intel Xeon 6975P-C).", "one route's r²SCAN+rVV10 relaxations and elastic bands in our DFT code, with starts and steps from PET-MAD (96 atoms): 954 s on 8 vCPUs (Intel Xeon 6975P-C).", "r²SCAN+rVV10 single points in our DFT code, with a search for lower electronic states and Bader charges (96 atoms): 648 s on 8 vCPUs (AMD EPYC 9755).", "the phases, bands and saddle relaxed again in r²SCAN, in our DFT code, with steps from PET-MAD (96 atoms): 1,248 s on 8 vCPUs (AMD EPYC 9755).", "r²SCAN single points in our DFT code, with a search for lower electronic states (96 atoms): 152 s on 8 vCPUs (AMD EPYC 9755).", "the phases, bands and saddle relaxed again in PBEsol, in our DFT code, with steps from PET-MAD (96 atoms): 704 s on 8 vCPUs (AMD EPYC 9755).", "PBEsol single points in our DFT code, with a search for lower electronic states (96 atoms): 96 s on 8 vCPUs (AMD EPYC 9755).", "the phases, bands and saddle relaxed again in LDA, in our DFT code, with steps from PET-MAD (96 atoms): 667 s on 8 vCPUs (AMD EPYC 9755).", "LDA single points in our DFT code, with a search for lower electronic states (96 atoms): 94 s on 8 vCPUs (AMD EPYC 9755).", "HSE06 single points in our DFT code, with a search for lower electronic states (96 atoms): 41 s on one H100."]}